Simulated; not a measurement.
{"formula": "Ag2GeTe3", "space_group": "Cc", "property": "effective masses", "method": {"name": "r²SCAN+rVV10 without spin–orbit coupling or phonons, as the bare bands' conductivity masses, averaged over each edge's carriers at 300 K", "program": "The DFT code and BoltzTraP2 26.3.1"}, "notes": ["A carrier's mass is the harmonic mean over directions.", "The distance to the next band is the least at one k-point, among the states within 0.1 eV of the edge.", "Spin–orbit coupling on its heavy atoms can change the masses markedly.", "Coordinates of k are in the reciprocal axes of the conventional cell.", "The remaining notes are on the crystal's structure and ground state.", "r²SCAN+rVV10 puts Cu's and Ag's filled d levels too high, so such a compound's gap is typically 0.6 to 1.1 eV too narrow, and can close.", "With spin–orbit coupling a gap in r²SCAN+rVV10 is usually too narrow, so it needn't be nearer the real one than the gap without."], "caution": "Some of these results are doubtful; see the notes after them.", "structure": {"cell": {"a": 7.511, "b": 13.495, "c": 7.538, "beta": 106.66}, "sites": [["Ag", "4a", 0, 0.0948, 0], ["Ag", "4a", 0.048, 0.2653, 0.5526], ["Ge", "4a", 0.0453, 0.4183, 0.0455], ["Te", "4a", 0.4252, 0.2384, 0.6688], ["Te", "4a", 0.4015, 0.4154, 0.1215], ["Te", "4a", 0.3971, 0.073, 0.175]], "relaxed_in": "r²SCAN+rVV10", "starting_structure": "a calculated one from the Open Quantum Materials Database"}, "values": {"electron_mass_mₑ": 0.092, "electron_masses_by_direction_mₑ": {"at 9° from c": 0.063, "across that direction": 0.12}, "electron_density_of_states_mass_mₑ": 0.083, "effective_density_of_conduction_states_at_300_K_per_cm3": 6e+17, "conduction_bottom_at": "Γ", "distance_to_the_next_conduction_band_eV": 0.56, "hole_mass_mₑ": 0.42, "hole_masses_by_direction_mₑ": {"at 4° from the normal to the ab plane": 0.19, "along b": 0.87, "at 4° from a": 1.5}, "hole_density_of_states_mass_mₑ": 1.3, "effective_density_of_valence_states_at_300_K_per_cm3": 3.8e+19, "valence_top_at": "near k = (0.1, 0, −0.01)", "distance_to_the_next_valence_band_eV": 0.02}, "ground_state": {"method": "r²SCAN+rVV10", "program": "dft", "energy_above_hull_meV_per_atom": 13, "magnetic_order": "none"}, "notes_on_the_results": {"notes": ["HSE06 puts the valence top at Γ, so the holes' masses may differ from these.", "Spin–orbit coupling may invert these bands, which would make these masses false.", "The remaining notes are on the crystal's structure and ground state.", "The crystal's relaxation moved far from the starting structure."], "on_the_method": {"known_error": "Spin–orbit coupling takes much of this crystal's gap, so these masses can be far off, which our tests don't cover."}}, "run_times": {"this_property": ["r²SCAN+rVV10 single point with band energies, 6 runs (12 atoms, 4×4×4 k-mesh): from 18 s (bands at 53 k-points) to 43 s (bands at 320 k-points) on 16 vCPUs (AMD EPYC), summing to 3.5 min.", "r²SCAN+rVV10 single point with band energies (12 atoms, 4×4×4 k-mesh, bands at 1 k-point): 28 s on 4 vCPUs (AMD EPYC).", "BoltzTraP2, band interpolation and Boltzmann transport (12 atoms, 4 bands, 769 irreducible k-points): 36 s on 4 vCPUs (AMD EPYC).", "Together these used 60 vCPU-minutes."]}}